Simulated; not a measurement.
{"material": "amorphous SiO₂/largely crystalline HfO₂ with an oxide layer of V", "family": "dipole layers between amorphous silica and largely crystalline hafnia", "design": {"dopant": "V", "codopant": null, "share": 50}, "added_cations_1e14_per_cm2": {"V": 7.26}, "method": "Learned potentials made this structure. NEP89 quenched the two films, and PET-MAD relaxed them, and then, with every mass set to 25 u, melted the middle of the stack at 5000 K, held it at 3200 K for 4.5 ps, cooled it to 1400 K in 9 ps and then to 100 K, and relaxed it. r²SCAN at 500 eV (PAW, Γ point, dipole correction) then relaxed it for up to 12 steps, towards 0.12 eV/Å. Atoms tagged 0 stayed where the potentials put them, and those tagged 2 moved as one body. The undoped stacks' and crystalline oxides' values were calculated beforehand in the DFT code, with the same PAW files. A threshold shift is the vacuum step of a blank, which is the same stack with a layer of HfO₂, less this stack's.", "check_against_measurements": "This method missed its check: for six elements, differences between mean shifts were 0.32 V off, where 0.25 was allowed and predicting no change gives 0.44. That supports a large change's direction, and not its size. The other quantities are unchecked. No measured shift was compared for V.", "limits": "There is no silicon channel, gate metal or fixed charge, and the layer was put at the interface by hand. The potentials have no explicit long-range electrostatics. PET-MAD's energies favour large dipoles more than r²SCAN's do, so it probably exaggerates differences between layers. The slab's free faces can set its gap. The melt's height is fixed by an assumed volume for each oxide, which the added thickness mostly repeats.", "note": "This is one small glass. Its step scatters from glass to glass by 0.6 to 1.2 V, depending on the layer, so only the mean of many is a prediction. A state's shares are as the DFT code divides it among the atoms, and another division would give other shares.", "zero_of_the_shifts": "The blank only adds HfO₂ to HfO₂, which should shift nothing, yet its vacuum step lies 0.26 ± 0.05 V from that of the stack with no layer, for an unknown cause. So the zero of these shifts is unsure by about that much, and those from the blank were mostly more negative than the measured ones.", "threshold_shift_of_all_cells_V": {"mean": -0.254, "standard_error": 0.067, "cells": 125, "mean_from_the_stack_with_no_layer": 0.003}, "r2SCAN": {"vacuum_step_hafnia_less_silica_eV": -1.449, "slab_gap_eV": 2.314, "highest_filled_state_shares": {"Si": 0.0, "O": 0.93, "Hf": 0.07, "V": 0.0}, "lowest_empty_state_shares": {"Si": 0.0, "O": 0.24, "Hf": 0.01, "V": 0.75}, "threshold_shift_V": -0.094, "largest_force_left_eV_per_angstrom": 0.101, "dopants": {"V": {"effective_coordination_number": 3.73, "oxygen_bond_angstrom": 1.701, "share_of_its_oxygens_on_Si": 0.08, "share_of_its_oxygens_on_Hf": 0.48}}, "Si_O_Si_bridges": 47, "oxygens_on_one_Si": 2, "O_O_bonds": 0}, "structure_from_the_learned_potentials": {"cell_angstrom": [10.5, 10.5, 30.0], "elements": "Si O Si Si Si O O O O Si O O Si O O O O O Si O O Si O O Si Si O Si O Si O O O O Si O O Si O Si O O O Si Si O Si Si Si O Si O O O Si O O O O O O O O Si O O O O O Si O O Hf O Hf O O O O O O Hf O O O Hf Hf O Hf O O Hf Hf Hf O O Hf O Hf O O Hf Hf Hf O Hf O O O Hf O O Hf Hf Hf O O O O O O Hf O O Hf O O O O O O O O O O Hf O O Hf Hf O O O O O O O O V O V V O O O O O V V V O O O O O O O O V O V O", "tags": "0000100111000100000111001101100111011011100001101100001110011011110010002212121222122121222221112111211221222211221221211221112222211111121111111111111111111111111111111111", "positions_angstrom": [[8.664, 9.329, 6.246], [10.185, 8.838, 6.185], [7.684, 6.596, 6.099], [7.259, 2.282, 8.525], [7.846, 8.711, 11.64], [2.057, 10.131, 6.167], [5.978, 1.662, 7.731], [2.702, 5.42, 11.13], [4.346, 7.33, 11.906], [2.812, 2.39, 9.068], [9.453, 3.037, 5.252], [3.985, 9.291, 7.642], [4.941, 5.082, 6.272], [10.237, 0.09, 9.586], [10.035, 4.465, 7.501], [1.264, 8.725, 8.23], [8.048, 9.364, 7.766], [1.68, 3.224, 8.298], [7.469, 8.053, 8.565], [3.69, 9.712, 12.628], [3.575, 7.283, 9.431], [2.109, 9.908, 12.231], [6.226, 5.941, 5.756], [8.746, 0.332, 5.635], [5.297, 4.35, 9.171], [3.937, 6.341, 10.712], [8.416, 2.32, 7.409], [9.048, 0.762, 10.478], [4.194, 3.182, 9.3], [5.539, 1.998, 6.185], [4.389, 0.881, 5.915], [0.448, 6.193, 12.283], [0.072, 8.077, 10.463], [7.768, 1.262, 9.639], [3.386, 0.126, 6.956], [2.23, 2.014, 10.503], [0.469, 4.881, 9.964], [2.026, 5.938, 6.119], [8.479, 10.179, 11.51], [4.832, 8.87, 11.822], [6.79, 3.709, 9.122], [6.88, 1.986, 5.262], [7.811, 8.13, 5.497], [4.512, 8.522, 8.943], [0.859, 4.606, 8.415], [9.443, 2.039, 11.421], [2.176, 2.326, 12.073], [1.22, 8.806, 6.609], [1.166, 5.022, 11.431], [5.195, 5.356, 10.424], [9.922, 4.499, 5.872], [8.8, 5.603, 5.477], [1.813, 5.718, 7.72], [5.887, 7.891, 8.424], [0.01, 7.737, 12.061], [1.221, 3.629, 12.281], [5.171, 2.672, 14.796], [4.932, 5.23, 7.875], [3.539, 5.602, 5.654], [2.018, 9.766, 10.6], [1.688, 0.912, 12.73], [0.9, 5.006, 5.356], [4.842, 9.407, 10.274], [0.771, 9.306, 9.662], [7.769, 8.062, 10.148], [6.38, 8.882, 12.34], [4.967, 3.49, 5.961], [1.839, 7.519, 5.866], [1.052, 8.783, 12.796], [8.409, 1.913, 5.838], [7.998, 6.759, 7.713], [3.024, 1.074, 8.2], [6.289, 5.224, 23.222], [7.401, 3.474, 22.932], [5.202, 0.073, 20.521], [10.122, 10.472, 22.734], [10.299, 0.278, 19.082], [7.731, 1.725, 24.746], [6.682, 2.735, 12.506], [4.922, 1.722, 24.698], [10.121, 3.467, 22.73], [3.625, 10.472, 24.321], [1.87, 8.976, 18.386], [2.153, 10.471, 22.929], [7.402, 10.477, 22.932], [9.386, 5.334, 18.078], [1.037, 1.722, 23.211], [0.847, 5.344, 21.131], [1.039, 8.722, 23.214], [2.481, 8.723, 24.744], [2.48, 1.724, 24.737], [8.877, 3.472, 24.319], [1.039, 5.22, 23.212], [0.038, 3.428, 20.548], [6.024, 1.95, 21.135], [6.303, 8.921, 17.69], [6.29, 8.726, 23.22], [7.358, 10.456, 19.801], [10.162, 7.131, 20.567], [0.559, 6.291, 18.868], [4.873, 10.475, 22.738], [2.284, 5.436, 19.408], [0.236, 1.613, 17.542], [8.876, 10.474, 24.321], [7.733, 5.223, 24.748], [2.005, 10.318, 20.143], [10.175, 1.723, 24.69], [4.923, 5.223, 24.697], [2.151, 6.972, 22.93], [6.287, 1.725, 23.221], [8.991, 4.886, 20.194], [5.111, 4.994, 13.534], [3.625, 6.971, 24.322], [3.623, 3.472, 24.321], [9.211, 0.303, 20.711], [10.12, 6.971, 22.73], [4.923, 8.722, 24.694], [3.86, 9.783, 16.425], [2.48, 5.222, 24.743], [0.951, 8.702, 21.036], [0.722, 1.488, 21.122], [8.879, 6.972, 24.322], [7.733, 8.728, 24.748], [8.705, 2.286, 20.607], [3.99, 3.2, 20.774], [3.579, 5.232, 21.068], [4.872, 6.972, 22.737], [10.175, 5.22, 24.687], [4.872, 3.472, 22.738], [2.152, 3.474, 22.926], [10.175, 8.717, 24.69], [5.171, 5.238, 16.462], [7.742, 6.163, 16.779], [0.012, 5.202, 16.351], [10.309, 3.394, 18.483], [7.408, 8.454, 19.413], [8.628, 9.498, 15.798], [7.401, 6.976, 22.937], [7.131, 3.646, 20.241], [4.842, 6.735, 20.575], [3.604, 6.828, 19.088], [5.25, 3.669, 19.374], [2.215, 0.958, 18.273], [8.847, 8.713, 20.869], [9.001, 3.648, 13.612], [1.217, 2.759, 16.082], [6.223, 6.618, 18.925], [2.434, 4.71, 17.484], [4.268, 5.648, 14.954], [8.865, 7.19, 18.9], [8.133, 0.48, 15.602], [1.513, 4.419, 16.132], [3.688, 2.694, 12.558], [6.381, 0.546, 15.961], [4.256, 7.211, 14.823], [6.052, 8.518, 20.967], [8.945, 7.878, 12.511], [5.178, 3.226, 13.323], [8.416, 2.402, 12.86], [6.481, 5.51, 17.586], [5.083, 0.627, 18.49], [7.498, 4.195, 18.224], [3.479, 1.233, 20.708], [6.313, 5.262, 21.166], [8.45, 1.03, 13.942], [2.119, 3.443, 19.919], [0.935, 10.472, 16.292], [8.954, 1.527, 16.692], [2.262, 10.066, 17.215], [2.606, 5.04, 14.842], [5.403, 10.216, 17.132], [3.677, 9.27, 20.372]]}, "structure_after_r2SCAN": {"cell_angstrom": [10.5, 10.5, 30.0], "elements": "Si O Si Si Si O O O O Si O O Si O O O O O Si O O Si O O Si Si O Si O Si O O O O Si O O Si O Si O O O Si Si O Si Si Si O Si O O O Si O O O O O O O O Si O O O O O Si O O Hf O Hf O O O O O O Hf O O O Hf Hf O Hf O O Hf Hf Hf O O Hf O Hf O O Hf Hf Hf O Hf O O O Hf O O Hf Hf Hf O O O O O O Hf O O Hf O O O O O O O O O O Hf O O Hf Hf O O O O O O O O V O V V O O O O O V V V O O O O O O O O V O V O", "tags": "0000100111000100000111001101100111011011100001101100001110011011110010002212121222122121222221112111211221222211221221211221112222211111121111111111111111111111111111111111", "positions_angstrom": [[8.664, 9.329, 6.246], [10.185, 8.838, 6.185], [7.684, 6.596, 6.099], [7.259, 2.282, 8.525], [7.88, 8.742, 11.643], [2.057, 10.131, 6.167], [5.978, 1.662, 7.731], [2.722, 5.435, 11.144], [4.406, 7.322, 11.923], [2.817, 2.394, 9.064], [9.453, 3.037, 5.252], [3.985, 9.291, 7.642], [4.941, 5.082, 6.272], [10.232, 0.07, 9.571], [10.035, 4.465, 7.501], [1.264, 8.725, 8.23], [8.048, 9.364, 7.766], [1.68, 3.224, 8.298], [7.469, 8.053, 8.565], [3.709, 9.701, 12.623], [3.583, 7.288, 9.453], [2.131, 9.918, 12.228], [6.226, 5.941, 5.756], [8.746, 0.332, 5.635], [5.298, 4.351, 9.17], [3.961, 6.344, 10.73], [8.416, 2.32, 7.409], [9.061, 0.767, 10.465], [4.199, 3.182, 9.291], [5.539, 1.998, 6.185], [4.389, 0.881, 5.915], [0.481, 6.2, 12.296], [0.101, 8.069, 10.468], [7.767, 1.252, 9.636], [3.386, 0.126, 6.956], [2.254, 2.02, 10.506], [0.49, 4.88, 9.971], [2.026, 5.938, 6.119], [8.522, 10.218, 11.556], [4.863, 8.873, 11.821], [6.792, 3.711, 9.116], [6.88, 1.986, 5.262], [7.811, 8.13, 5.497], [4.512, 8.522, 8.943], [0.859, 4.606, 8.415], [9.503, 2.069, 11.346], [2.226, 2.339, 12.074], [1.22, 8.806, 6.609], [1.188, 5.028, 11.439], [5.207, 5.349, 10.429], [9.922, 4.499, 5.872], [8.8, 5.603, 5.477], [1.813, 5.718, 7.72], [5.887, 7.891, 8.424], [0.034, 7.74, 12.069], [1.267, 3.638, 12.297], [5.27, 2.2, 14.704], [4.932, 5.23, 7.875], [3.539, 5.602, 5.654], [2.026, 9.78, 10.596], [1.741, 0.926, 12.737], [0.9, 5.006, 5.356], [4.849, 9.406, 10.272], [0.781, 9.302, 9.666], [7.79, 8.111, 10.142], [6.411, 8.917, 12.329], [4.967, 3.49, 5.961], [1.839, 7.519, 5.866], [1.071, 8.798, 12.793], [8.409, 1.913, 5.838], [7.998, 6.759, 7.713], [3.024, 1.074, 8.2], [6.907, 5.059, 23.558], [8.019, 3.309, 23.268], [5.822, -0.091, 20.868], [10.74, 10.306, 23.07], [10.86, 0.109, 19.393], [8.349, 1.56, 25.082], [6.733, 2.553, 12.429], [5.54, 1.556, 25.034], [10.739, 3.302, 23.066], [4.243, 10.306, 24.657], [2.487, 8.806, 18.738], [2.771, 10.305, 23.265], [8.02, 10.311, 23.268], [9.964, 5.146, 18.425], [1.655, 1.556, 23.547], [1.451, 5.184, 21.464], [1.657, 8.556, 23.55], [3.098, 8.557, 25.08], [3.098, 1.559, 25.073], [9.495, 3.306, 24.655], [1.657, 5.055, 23.548], [0.651, 3.238, 20.874], [6.63, 1.784, 21.473], [7.062, 8.799, 17.916], [6.908, 8.56, 23.556], [7.951, 10.287, 20.147], [10.762, 6.969, 20.903], [1.139, 6.111, 19.202], [5.491, 10.309, 23.074], [2.874, 5.272, 19.752], [0.79, 1.39, 17.829], [9.494, 10.308, 24.657], [8.351, 5.057, 25.084], [2.629, 10.146, 20.474], [10.792, 1.557, 25.026], [5.541, 5.058, 25.033], [2.769, 6.806, 23.266], [6.904, 1.559, 23.557], [9.604, 4.675, 20.532], [5.486, 4.708, 13.801], [4.243, 6.805, 24.658], [4.241, 3.306, 24.657], [9.817, 0.124, 21.054], [10.738, 6.805, 23.066], [5.541, 8.556, 25.03], [4.495, 9.557, 16.78], [3.098, 5.056, 25.079], [1.556, 8.539, 21.366], [1.339, 1.3, 21.447], [9.497, 6.806, 24.658], [8.351, 8.562, 25.084], [9.31, 2.098, 20.965], [4.59, 3.035, 21.118], [4.188, 5.062, 21.409], [5.49, 6.806, 23.073], [10.793, 5.054, 25.023], [5.49, 3.306, 23.074], [2.77, 3.308, 23.262], [10.793, 8.551, 25.026], [5.762, 4.994, 16.745], [8.307, 5.97, 17.088], [0.569, 5.001, 16.695], [10.878, 3.166, 18.813], [8.002, 8.292, 19.734], [9.112, 9.581, 15.45], [8.019, 6.81, 23.273], [7.742, 3.473, 20.589], [5.44, 6.566, 20.908], [4.184, 6.669, 19.437], [5.848, 3.511, 19.721], [2.807, 0.786, 18.59], [9.447, 8.546, 21.188], [8.908, 3.982, 13.21], [1.81, 2.555, 16.416], [6.784, 6.473, 19.212], [3.019, 4.526, 17.836], [4.8, 5.417, 15.273], [9.427, 6.978, 19.265], [8.604, 0.556, 15.648], [2.076, 4.22, 16.501], [3.738, 2.732, 12.548], [6.924, 0.522, 16.271], [4.835, 6.975, 15.096], [6.662, 8.342, 21.29], [8.966, 7.883, 12.499], [5.282, 3.002, 13.351], [8.491, 2.534, 12.764], [7.047, 5.333, 17.902], [5.705, 0.393, 18.816], [8.082, 4.042, 18.579], [4.097, 1.066, 21.017], [6.94, 5.107, 21.496], [8.722, 1.441, 14.105], [2.718, 3.277, 20.257], [1.538, 10.236, 16.632], [9.573, 1.326, 16.85], [2.886, 9.884, 17.553], [3.114, 4.864, 15.201], [6.051, 10.049, 17.423], [4.29, 9.1, 20.737]]}, "run_times": ["melt and quench of 2 cells with the learned potential PET-MAD, 64 runs (172 atoms): 2,081 to 5,936 s each on 4 vCPUs (AMD EPYC, Intel Xeon).", "r²SCAN relaxation, 128 runs (172 atoms): 104 to 733 s each on 16 vCPUs (AMD EPYC, Intel Xeon).", "HSE06 single point, 4 runs (172 atoms): 557 to 805 s each on 16 vCPUs (AMD EPYC)."]}